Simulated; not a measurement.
{"formula": "C9H7AgBF4N7", "space_group": "P2_1/m", "property": "electric field gradients and quadrupole couplings", "method": {"name": "r²SCAN+rVV10", "program": "dft", "known_error": "In our tests on 74 crystals, 83 quadrupole couplings of various elements lay typically 10% from the measured ones, and within 25% four times in five, though small ones can be far off."}, "notes": ["The gradients are for atoms at rest. Vzz is the tensor's principal value of largest size. A coupling is the size of eQVzz/h, for the isotope's tabulated quadrupole moment Q (Stone, IAEA, INDC(NDS)-0833, 2021). A site's number counts its element's sites in the structure's order.", "Our tests had no ²H, and no ¹⁴N in a molecule. Where water or a CH₃, NH₃ or NH₄ group turns, a measured coupling is an average, and can be far smaller.", "The remaining notes are on the crystal's structure and ground state.", "r²SCAN+rVV10 puts Cu's and Ag's filled d levels too high, so such a compound's gap is typically 0.6 to 1.1 eV too narrow, and can close."], "caution": "Some of these results are doubtful; see the notes after them.", "values": {"sites": {"Ag": {"Vzz_1e21_V_per_m2": -14.7, "asymmetry": 0.95}, "B": {"Vzz_1e21_V_per_m2": -0.109, "asymmetry": 0.08, "Vzz_axis": "towards a neighbouring F", "isotope": "11B", "quadrupole_coupling_size_MHz": 0.107, "highest_NQR_line_MHz": 0.054}, "C1": {"Vzz_1e21_V_per_m2": 4.17, "asymmetry": 0.71}, "C2": {"Vzz_1e21_V_per_m2": 2.29, "asymmetry": 0.69}, "C3": {"Vzz_1e21_V_per_m2": 2.24, "asymmetry": 0.48}, "C4": {"Vzz_1e21_V_per_m2": -3.39, "asymmetry": 0.09}, "C5": {"Vzz_1e21_V_per_m2": 2.71, "asymmetry": 0.94}, "N1": {"Vzz_1e21_V_per_m2": -7.95, "asymmetry": 0.24, "isotope": "14N", "quadrupole_coupling_size_MHz": 3.93, "highest_NQR_line_MHz": 3.18}, "N2": {"Vzz_1e21_V_per_m2": -7.23, "asymmetry": 0.16, "isotope": "14N", "quadrupole_coupling_size_MHz": 3.57, "highest_NQR_line_MHz": 2.82}, "N3": {"Vzz_1e21_V_per_m2": 8.38, "asymmetry": 0.73, "isotope": "14N", "quadrupole_coupling_size_MHz": 4.14, "highest_NQR_line_MHz": 3.87}, "N4": {"Vzz_1e21_V_per_m2": -6.76, "asymmetry": 0.52, "isotope": "14N", "quadrupole_coupling_size_MHz": 3.34, "highest_NQR_line_MHz": 2.94}, "H1": {"Vzz_1e21_V_per_m2": 2.75, "asymmetry": 0.08, "isotope": "2H", "quadrupole_coupling_size_MHz": 0.19, "highest_NQR_line_MHz": 0.146}, "H2": {"Vzz_1e21_V_per_m2": 2.88, "asymmetry": 0.05, "isotope": "2H", "quadrupole_coupling_size_MHz": 0.199, "highest_NQR_line_MHz": 0.151}, "H3": {"Vzz_1e21_V_per_m2": 2.86, "asymmetry": 0.05, "isotope": "2H", "quadrupole_coupling_size_MHz": 0.197, "highest_NQR_line_MHz": 0.151}, "H4": {"Vzz_1e21_V_per_m2": 2.82, "asymmetry": 0.06, "isotope": "2H", "quadrupole_coupling_size_MHz": 0.195, "highest_NQR_line_MHz": 0.149}, "F1": {"Vzz_1e21_V_per_m2": 14.4, "asymmetry": 0.0}, "F2": {"Vzz_1e21_V_per_m2": 14.3, "asymmetry": 0.0}, "F3": {"Vzz_1e21_V_per_m2": 14.0, "asymmetry": 0.03}}}, "structure": {"cell": {"a": 5.572, "b": 14.155, "c": 7.602, "beta": 92.92}, "sites": [["Ag", "2a", 0, 0, 0], ["B", "2e", 0.0495, 0.25, 0.4301], ["C", "2e", 0.0365, 0.25, 0.9752], ["C", "4f", 0.3313, 0.1717, 0.8508], ["C", "4f", 0.3304, 0.0181, 0.3132], ["C", "4f", 0.3587, 0.5768, 0.2865], ["C", "4f", 0.4673, 0.5608, 0.759], ["N", "2e", 0.4478, 0.25, 0.8111], ["N", "4f", 0.1274, 0.1667, 0.9343], ["N", "4f", 0.3255, 0.0028, 0.8278], ["N", "4f", 0.4339, 0.0875, 0.7999], ["H", "2e", 0.8749, 0.25, 0.0483], ["H", "4f", 0.1907, 0.0529, 0.3819], ["H", "4f", 0.2542, 0.6366, 0.3246], ["H", "4f", 0.4184, 0.6346, 0.7592], ["F", "2e", 0.2371, 0.25, 0.3154], ["F", "2e", 0.8272, 0.25, 0.3342], ["F", "4f", 0.0639, 0.1692, 0.5377]], "relaxed_in": "r²SCAN+rVV10", "starting_structure": "a measured one from the Crystallography Open Database"}, "ground_state": {"method": "r²SCAN+rVV10", "program": "dft", "energy_above_hull_meV_per_atom": 246, "magnetic_order": "none"}, "notes_on_the_results": {"notes": ["By Löwdin's projections, B's p orbital along the axis of Vzz holds 0.51 electrons, and the two across it 0.51 each on average. These counts move charge from anions to cations, so they compare only between sites with like neighbours, and to about 0.03 electron. In our tests an imbalance of under 0.2 electron followed the gradient poorly.", "Where the asymmetry is near 1, Vzz's sign and axis say little."]}, "run_times": {"this_property": ["r²SCAN+rVV10 single point with electric field gradients (58 atoms, 64 k-points): 22 s on 16 vCPUs (AMD EPYC).", "r²SCAN+rVV10 single point (58 atoms, 64 k-points): 42 s on 16 vCPUs (AMD EPYC).", "Together these used 17 vCPU-minutes."]}}